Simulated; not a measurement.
{"formula": "Na2Mn2TiSe6", "space_group": "C2/m", "property": "magnetic ordering temperature, exchange couplings and magnons", "method": {"name": "r²SCAN fit to collinear orders' energies, with a classical Monte Carlo", "program": "The DFT code and UppASD 6.0.2", "known_error": "On insulators in our tests, it came within a quarter of the measured ordering temperature for 8 of 17, and was mostly too high."}, "notes": ["These values belong to the calculated collinear order, which may well not be the real one, and another order would have others.", "The couplings are from the energies of collinear orders, with the relaxed crystal held. 16 runs were made, in cells of up to 22 atoms. The k-meshes have 40 to 84 points.", "The Curie–Weiss temperature is much rougher than an ordering temperature, and can have the wrong sign where couplings compete.", "A coupling's neighbours are the number of such pairs that an atom of its first site has, on average.", "With the same couplings, quantum spins S would have mean-field and Curie–Weiss temperatures (S + 1)/S times as large as these classical ones.", "For Cr, Mn, Fe and Ni, r²SCAN's couplings are about 1.2 to 2.2 times too strong (judging by Alaei et al., arXiv:2504.15764). Classical spins order too low, which partly hides that in the temperature.", "The remaining notes are on the crystal's structure and ground state.", "r²SCAN can choose the wrong magnetic order, or give one to a crystal that really has none."], "caution": "Some of these results are doubtful; see the notes after them.", "structure": {"cell": {"a": 6.664, "b": 10.858, "c": 7.424, "beta": 109.17}, "sites": [["Na", "4g", 0, 0.1691, 0], ["Mn", "4h", 0, 0.3314, 0.5], ["Ti", "2c", 0, 0, 0.5], ["Se", "4i", 0.2701, 0, 0.304], ["Se", "8j", 0.2206, 0.167, 0.711]], "relaxed_in": "r²SCAN", "starting_structure": "a calculated one from the Alexandria database"}, "values": {"neel_temperature_K": null, "mean_field_temperature_K": null, "curie_weiss_temperature_K": 62, "model_keeps_the_order": null, "magnon_bandwidth_meV": null, "mean_spins_with_what_they_induce_μB": {"Mn": 4.0}, "chief_couplings": [{"pair": "Mn–Mn", "distance_Å": 3.66, "neighbours": 1, "spins": "opposed", "J_meV": -12.3}, {"pair": "Mn–Mn", "distance_Å": 3.77, "neighbours": 2, "spins": "half opposed", "J_meV": -0.6}, {"pair": "Mn–Mn", "distance_Å": 6.37, "neighbours": 4, "spins": "half opposed", "J_meV": 2.3}, {"pair": "Mn–Mn", "distance_Å": 7.2, "neighbours": 1, "spins": "parallel", "J_meV": 20.4}]}, "ground_state": {"method": "r²SCAN", "program": "dft", "energy_above_hull_meV_per_atom": 4, "magnetic_order": "antiferromagnetic"}, "notes_on_the_results": {"notes": ["They are fitted to E = −Σ J e·e over pairs of unit vectors, so a positive J favours parallel spins. There are 7 couplings, out to 7.4 Å, which take in those of longer bonds. Of the couplings, 3 are too small to tell from none, and taken as none. The fit misses the energies by 0.84 meV per spin, where those energies span 33 meV per spin. So large a misfit could hide weak couplings that matter, so the results are rough.", "All of one atom's couplings add up to: Mn +32.8 meV. In such a sum each counts as positive where it favours this order. In the model, parallel spins lie 8.4 meV per spin above this order, with the structure held.", "Cooled in UppASD, the model ends in a spiral or canted state, 0.63 meV per spin below this order. That gain is 3.7% of the cooled state's energy. In that state the Mn–Mn pairs at 6.37 Å that are opposed in this order have a mean cosine of +0.24, and the Mn–Mn pairs at 6.37 Å that are parallel in this order have a mean cosine of +0.31. The gain is under twice what the fit misses its own energies by, so it doesn't show which state is really lower.", "In a classical Monte Carlo (UppASD) the cooled state orders at 19 K, against 131 K in mean field. Since that state isn't the collinear order that was calculated, neither of its temperatures is given as a value. In one direction its order has next to no stiffness, since its layers or chains are hardly coupled or since couplings cancel, and a lone layer or chain of such spins never quite orders. So the Monte Carlo's figure is only an estimate: the temperature at which the order spreads across the finite sample that was simulated, or across one of its layers. Whether and where the real crystal orders would depend on its anisotropy and on quantum fluctuations, which are left out.", "The remaining notes are on the crystal's structure and ground state.", "Without a U, the gap in r²SCAN of a compound with moments on an open d shell can be several times too narrow."]}, "run_times": {"this_property": ["r²SCAN single point, 14 runs (22 atoms, spin-polarised): from 13 s (40 k-points) to 30 s (48 k-points) on 16 vCPUs (Intel Xeon), summing to 4.4 min.", "r²SCAN single point, 2 runs (11 atoms, 84 k-points, spin-polarised): 28 to 42 s each on 4 vCPUs (Intel Xeon).", "UppASD, classical Heisenberg Monte Carlo temperature scan with the model's ground state (4 spins and 16 couplings per cell, supercells of some thousands of spins): 29 s on 16 vCPUs (Intel Xeon).", "Together these used 83 vCPU-minutes."]}}